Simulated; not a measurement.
{"formula": "VPN3", "space_group": "Amm2", "property": "magnetic ground state among collinear orders", "method": {"name": "r²SCAN", "program": "dft", "known_error": "On metals of V to Ni other than oxides and halides in our tests, it told rightly whether a magnet has a net moment or is an antiferromagnet in 82 of 96, made strong magnets' net moments 14% too large on average, and gave moments to 13 of 22 that have no magnetic order. Its competing phases and elements may have used any of our builds. Put on one zero, their energies agreed within 0.13 meV per atom in nine of ten, but about one magnetic run in fifty ended in another state."}, "notes": ["The moments are spins alone, and a site's is that within a sphere whose radius is about 0.4 of its atom's shortest bond.", "A label such as N2 counts that element's sites, in the structure's order.", "The polarisation is averaged over about 0.1 eV.", "Moments that are too large can reverse the polarisation's sign, as they do in iron.", "In our tests r²SCAN made most magnetic metals' net moments too large, a few by over half. A weak moment can be several times too large, and even a large one may not be real."], "caution": "Some of these results are doubtful; see the notes after them.", "values": {"magnetic_order": "ferromagnetic", "kind_of_order_is_decided_in_this_method": false, "net_moment_μB_per_formula_unit": 0.9, "magnetisation_T": 0.17, "site_moments_μB": {"V": 0.76, "N2": -0.05}, "spin_polarisation_at_fermi_level_percent": 13, "list_of_orders": [{"order": "parallel spins", "energy_meV_per_magnetic_atom": 0}, {"order": "spins opposed in none of the V–V pairs at 2.74 Å and half at 5.03 Å", "energy_meV_per_magnetic_atom": 4.1}, {"order": "spins opposed in none of the V–V pairs at 2.74 Å and all at 5.03 Å", "energy_meV_per_magnetic_atom": 6.1}, {"order": "spins opposed in all of the V–V pairs at 2.74 Å and none at 5.03 Å (0.4 μB on V)", "energy_meV_per_magnetic_atom": 28}]}, "structure": {"cell": {"a": 2.736, "b": 5.222, "c": 8.59}, "sites": [["V", "2a", 0, 0, 0], ["P", "2b", 0.5, 0, 0.3383], ["N", "2a", 0, 0, 0.2262], ["N", "4e", 0.5, 0.2411, 0.9395]], "relaxed_in": "r²SCAN", "starting_structure": "a calculated one from the Alexandria database"}, "ground_state": {"method": "r²SCAN", "program": "dft", "energy_above_hull_meV_per_atom": 61}, "notes_on_the_results": {"notes": ["By their coarse meshes of k-points, the list's energies can be several meV off.", "The magnetic order is undecided, since the lowest states are too close to rank with confidence. One of them has opposed spins and no net moment, and the values are for another.", "This is the lowest state found from nine collinear starts. The list's distances and energies, per V, are from rougher runs with fewer k-points, on the structure relaxed from parallel spins. With the two compared states relaxed and with the full k-points, the best other state lies 3.9 meV per V higher. The list leaves out further states, from +28 up.", "It isn't a half-metal: the minority spin has a gap of 1.12 eV, but the Fermi level lies 0.20 eV above it.", "The ground state's bands, in r²SCAN, touch or overlap only slightly, and that functional can close a real gap."]}}